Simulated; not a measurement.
{"material": "amorphous As₁₉Ge₁₆Se₆₅", "family": "selector and phase-change alloys", "design": {"base": "Se", "second": "Ge", "second_percent": 16, "third": "As", "third_percent": 19, "fourth": null, "fourth_percent": 0}, "nominal_atomic_percent": {"As": 19.0, "Ge": 16.0, "Se": 65.0}, "method": "One cell of this glass, which learned potentials quenched from the melt and DFT then relaxed. One cell's values scatter about the glass's. The melts were cooled under a load, which was chosen to bring six trial glasses near their measured densities. So fast a quench leaves more disorder than a real glass has, and the composition may really crystallise or unmix. VASP then calculated the cells in r²SCAN+rVV10 at one k-point, without spin. A cell counts as relaxed if no force is over 0.15 eV/Å. A learned potential proposes how the ions follow a strain or a field, and directions in which it slides are pinned. That can leave one cell's modulus a fifth too high. The moduli are Voigt's averages, an upper bound. Neighbours are counted within 0.4 Å of the sum of their covalent radii but not across four-membered rings, and their means are over the atoms. The mean bond length averages each kind of bond's median. The formation energy is from the elements' crystals and molecules, whose runs had their own cutoff and k-meshes, with no correction. The electrons' responses are plain r²SCAN's. The spectrum is of independent electrons on a finer mesh, with the empty bands raised by HSE06's shift. Tauc's line is fitted where α is 100,000 to 400,000 per cm. The index is at 1550 nm, from that spectrum alone. The index leaves out the defects' absorption, below the Tauc gap or under 0.25 eV in r²SCAN. A nearly gapless cell's index can be a fifth from the others'.", "check_against_measurements": {"summary": "Against measurements on chalcogenide films and glasses, this method's mean error, and its root-mean-square error in a change, were: density 3% low and 4% (32 cases, and 1 with no value); Young's modulus 14% low and 20% (32 cases); index 7% high and 11% (18 cases); dielectric constant κ 4% high and 24% (8 cases, and 2 with no value); Tauc gap 22% low and 29% (27 cases). Over amorphous materials of all sorts, they were 1% high and 2% for 50 bond lengths, and 1% high and 13% for 53 coordination numbers. Between like materials the Tauc gap did no better than predicting no change. There were too few cases to judge dielectric constant κ. No formation energy or thermal conductivity was compared.", "properties": {"density": {"bar": "met", "least_change_taken_as_resolved": "10%"}, "Young's modulus": {"bar": "missed, with an error in a change of 20%, against a bar of 13% and 44% for predicting no change", "least_change_taken_as_resolved": "22%"}, "refractive index": {"bar": "missed, with an error in a change of 11%, against a bar of 3.5% and 22% for predicting no change", "least_change_taken_as_resolved": "13%"}, "mean bond length": {"bar": "missed, with an error in a change of 2.7% among films, against a bar of 2% and 22% for predicting no change", "least_change_taken_as_resolved": "4%"}, "mean coordination number": {"bar": "missed, with an error in a change of 13% (15% among films), against a bar of 10% and 69% for predicting no change", "least_change_taken_as_resolved": "17%"}}, "failed": {"Tauc gap, between like materials": "an error in a change of 29%, against a bar of 9% and 24% for predicting no change"}}, "atoms_in_the_cell": {"As": 18, "Ge": 16, "Se": 63}, "density_g_per_cm3": 4.164, "youngs_modulus_gpa": 12.57, "mean_coordination": 2.515, "mean_bond_length_angstrom": 2.397, "formation_energy_ev_per_atom": -0.127, "bulk_modulus_gpa": 11.341, "shear_modulus_gpa": 4.778, "failures": [], "structure_from_the_learned_potential": {"cubic_cell_side_angstrom": 14.392, "positions_angstrom": {"As": [[2.301, 3.671, 10.227], [10.797, 1.952, 10.01], [0.307, 6.873, 9.753], [7.369, 11.648, 13.753], [13.272, 12.357, 13.839], [9.749, 11.409, 6.285], [7.746, 13.979, 5.743], [12.617, 11.111, 7.941], [12.047, 3.752, 1.065], [8.675, 3.377, 9.86], [5.304, 8.884, 5.121], [13.295, 7.168, 0.052], [6.806, 14.327, 11.25], [4.338, 12.94, 8.157], [4.053, 12.605, 10.58], [9.489, 2.717, 6.582], [12.946, 3.488, 7.822], [7.306, 7.2, 11.88]], "Ge": [[4.209, 2.071, 2.001], [9.318, 7.293, 9.11], [2.71, 10.762, 3.727], [10.348, 11.075, 1.237], [2.572, 13.488, 2.542], [9.874, 3.442, 13.249], [7.538, 6.17, 6.003], [1.794, 11.118, 7.36], [0.564, 2.11, 2.146], [5.201, 8.885, 13.574], [1.882, 4.766, 6.673], [11.983, 13.102, 10.317], [6.667, 3.218, 4.275], [2.415, 6.425, 12.803], [12.397, 9.198, 2.64], [10.58, 7.97, 5.655]], "Se": [[6.315, 4.195, 6.401], [10.935, 11.864, 13.456], [0.853, 0.293, 3.632], [0.298, 10.264, 8.965], [12.754, 13.538, 8.119], [2.041, 13.46, 7.602], [0.976, 10.309, 5.286], [12.655, 7.516, 10.979], [12.105, 11.565, 2.788], [2.412, 3.629, 2.086], [2.837, 6.105, 4.977], [1.869, 2.475, 6.102], [13.946, 5.322, 6.632], [4.055, 12.643, 4.217], [0.051, 1.459, 14.307], [0.497, 2.02, 7.941], [0.144, 4.619, 10.59], [6.397, 11.992, 10.659], [1.973, 7.964, 11.076], [10.54, 5.516, 1.761], [0.057, 8.611, 1.604], [10.488, 8.698, 1.334], [6.272, 4.71, 2.434], [3.658, 4.534, 12.093], [12.59, 0.098, 0.353], [5.039, 11.154, 14.258], [3.986, 8.871, 3.139], [9.79, 13.214, 4.698], [5.316, 8.457, 11.247], [7.232, 7.464, 7.971], [6.739, 7.265, 4.055], [1.692, 11.469, 1.696], [7.259, 14.037, 13.619], [8.158, 11.833, 1.7], [13.077, 3.213, 3.141], [9.776, 5.75, 5.353], [4.424, 0.498, 11.262], [11.773, 3.071, 11.865], [7.329, 7.987, 14.164], [3.657, 0.155, 0.757], [10.121, 2.23, 0.843], [3.88, 7.562, 6.546], [8.579, 0.746, 7.665], [10.115, 5.783, 13.845], [7.494, 11.896, 6.977], [8.882, 2.293, 4.248], [4.987, 1.534, 4.199], [9.132, 9.617, 4.806], [3.469, 7.599, 0.189], [0.565, 5.504, 13.979], [11.225, 8.149, 7.936], [7.842, 3.109, 12.094], [11.787, 2.104, 6.159], [3.206, 5.194, 8.609], [13.402, 8.835, 12.729], [6.088, 2.936, 0.88], [11.247, 10.898, 9.901], [10.195, 5.243, 10.024], [8.981, 8.706, 10.989], [12.698, 7.933, 4.62], [13.946, 13.106, 11.645], [10.125, 14.348, 11.14], [4.039, 10.536, 7.854]]}}, "structure_relaxed_by_dft": {"cubic_cell_side_angstrom": 14.399, "positions_angstrom": {"As": [[2.278, 3.65, 10.267], [10.815, 1.96, 10.021], [0.314, 6.895, 9.704], [7.397, 11.652, 13.771], [13.307, 12.376, 13.852], [9.782, 11.456, 6.276], [7.756, 14.052, 5.719], [12.646, 11.109, 7.916], [12.013, 3.79, 1.122], [8.669, 3.323, 9.852], [5.337, 8.871, 5.141], [13.254, 7.14, 0.06], [6.821, 14.342, 11.243], [4.4, 12.935, 8.186], [4.075, 12.547, 10.594], [9.463, 2.757, 6.586], [12.95, 3.514, 7.802], [7.338, 7.156, 11.866]], "Ge": [[4.21, 2.091, 1.997], [9.33, 7.32, 9.104], [2.725, 10.734, 3.732], [10.36, 11.118, 1.263], [2.561, 13.478, 2.532], [9.858, 3.411, 13.27], [7.575, 6.177, 6.034], [1.844, 11.08, 7.388], [0.574, 2.125, 2.111], [5.205, 8.874, 13.575], [1.928, 4.748, 6.671], [11.985, 13.093, 10.32], [6.632, 3.256, 4.285], [2.378, 6.452, 12.803], [12.39, 9.223, 2.648], [10.615, 7.988, 5.669]], "Se": [[6.303, 4.227, 6.425], [10.953, 11.923, 13.488], [0.809, 0.276, 3.574], [0.303, 10.279, 8.999], [12.717, 13.56, 8.125], [2.099, 13.425, 7.578], [1.033, 10.214, 5.33], [12.606, 7.474, 10.945], [12.111, 11.594, 2.827], [2.417, 3.654, 2.112], [2.901, 6.112, 4.978], [1.821, 2.474, 6.04], [13.993, 5.332, 6.627], [4.054, 12.634, 4.208], [0.022, 1.557, 14.265], [0.471, 2.009, 7.888], [0.134, 4.669, 10.612], [6.45, 11.995, 10.674], [1.932, 7.992, 11.072], [10.443, 5.502, 1.804], [0.018, 8.644, 1.557], [10.466, 8.734, 1.363], [6.262, 4.746, 2.438], [3.614, 4.538, 12.141], [12.573, 0.156, 0.216], [5.075, 11.133, 14.294], [4.039, 8.863, 3.136], [9.773, 13.26, 4.655], [5.348, 8.411, 11.26], [7.232, 7.493, 7.989], [6.774, 7.233, 4.066], [1.662, 11.44, 1.724], [7.308, 14.044, 13.617], [8.168, 11.885, 1.712], [13.125, 3.235, 3.16], [9.83, 5.744, 5.44], [4.425, 0.444, 11.292], [11.769, 3.109, 11.871], [7.299, 7.895, 14.167], [3.673, 0.148, 0.767], [10.119, 2.177, 0.84], [3.907, 7.559, 6.576], [8.612, 0.76, 7.679], [10.125, 5.754, 13.871], [7.531, 11.949, 6.933], [8.834, 2.276, 4.273], [4.957, 1.566, 4.216], [9.085, 9.601, 4.895], [3.4, 7.686, 0.165], [0.544, 5.52, 13.999], [11.268, 8.165, 7.961], [7.811, 3.128, 12.091], [11.757, 2.163, 6.133], [3.217, 5.153, 8.633], [13.313, 8.782, 12.704], [6.09, 2.956, 0.877], [11.269, 10.878, 9.869], [10.173, 5.232, 9.962], [9.018, 8.686, 11.015], [12.724, 7.95, 4.609], [13.975, 13.03, 11.62], [10.143, 14.354, 11.17], [4.107, 10.522, 7.859]]}}, "run_times": ["melt and quench on a learned NEP in LAMMPS, and an anneal on PET-MAD-S 1.6, 6 runs (97 to 103 atoms): 1,016 to 1,145 s each on 4 vCPUs (AMD EPYC).", "r²SCAN+rVV10 relaxation in VASP, 6 runs (97 to 103 atoms): 493 to 1,612 s each on 16 vCPUs (AMD EPYC).", "r²SCAN response to a field in VASP, 3 runs (97 to 103 atoms): 1,230 to 2,595 s each on 16 vCPUs (AMD EPYC, Intel Xeon).", "r²SCAN+rVV10 force constants in VASP, 3 runs (97 to 103 atoms): 451 to 666 s each on 16 vCPUs (AMD EPYC, Intel Xeon).", "r²SCAN+rVV10 elastic constants in VASP, 6 runs (97 to 103 atoms): 1,075 to 2,074 s each on 16 vCPUs (AMD EPYC).", "HSE06 levels in VASP, 4 runs (97 to 103 atoms): 178 to 325 s each on 16 vCPUs (AMD EPYC).", "r²SCAN optical spectrum in VASP, 4 runs (97 to 103 atoms): 445 to 934 s each on 16 vCPUs (AMD EPYC, Intel Xeon).", "r²SCAN response to a field in VASP, with no result: 194 s on 16 vCPUs (AMD EPYC)."]}